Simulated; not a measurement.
{"series": "Hf0.25Zr0.75O2 with 2 X on cation sites and 1 anion vacancy, in a cell of 32 formula units, stress-free", "what_changes": "the element X", "about": "These values are gathered from the members' own records, and the series may have further members that aren't given here. A pair of members is compared in the methods that have both. The methods disagree on it if two put it in opposite orders, each by more than any stated margin, and it's otherwise too close to tell if one is within that margin. Signs are counted likewise. A percentage is null where the mean size is within the margin. Agreement between methods doesn't show that they're right.", "quantities": [{"quantity": "the monoclinic (P2₁/c) phase's energy over the polar phase's, in meV per formula unit", "methods_and_checks": ["DFT, from structures that the learned potential PET-MAD proposed. Each semilocal functional has its own relaxations, and any other method is a single point on those of r²SCAN+rVV10. The nearest checks against measurements follow, for r²SCAN+rVV10. The tetragonal phase's energy over the monoclinic's at 0 K, against the heats of that change in hot HfO2 and ZrO2: 28% too high on 2 values (mark 30%); the change is 98% off. This missed our marks. Whether the dopants with which one lab found a high remanent polarisation (Y, La, Sr, Ba, Nd, Sm and Er) favour polar over monoclinic HfO2, at 6.25%, more than those with a low one (Al, Ga, In, Mg, Co and Ni): 42 of 42 pairs go the right way. This met our marks. The order within either group wasn't tested. Which way HfO2's phases move with more Y, Sr, Ba, Mg or Ce, against experiment: 5 of 6 go the right way. This met our marks. The wrong one is Mg's."], "members": [{"member": "Al", "r²SCAN+rVV10": -30.7, "r²SCAN": -47.1, "PBEsol": -48.5, "LDA": -34.4, "HSE06": -61.1}, {"member": "Y", "r²SCAN+rVV10": -27.6, "r²SCAN": -45.1, "PBEsol": -45.9, "LDA": -31.5, "HSE06": -59.5}, {"member": "La", "r²SCAN+rVV10": -12.3, "r²SCAN": -26.3, "PBEsol": -28.7, "LDA": -16.3, "HSE06": -35.7}, {"member": "Gd", "r²SCAN+rVV10": -24.4, "r²SCAN": -42.3, "PBEsol": -43.4, "LDA": -28.9, "HSE06": -56.4}, {"member": "Ga", "r²SCAN+rVV10": -31.5, "r²SCAN": -47.8, "PBEsol": -48.7, "LDA": -34.7, "HSE06": -60.6}, {"member": "Sc", "r²SCAN+rVV10": -37.9, "r²SCAN": -53.6, "PBEsol": -54.6, "LDA": -42.0, "HSE06": -65.3}], "agreement": {"margin": 2.0, "all methods": {"on_each_member's_sign": {"agree": 6, "disagree": 0}, "on_each_pair's_order": {"agree": 12, "disagree": 0, "too_close_to_tell": 3}}, "r²SCAN against r²SCAN+rVV10": {"on_each_member's_sign": {"agree": 6, "disagree": 0}, "on_each_pair's_order": {"agree": 13, "disagree": 0, "too_close_to_tell": 2}, "mean_difference": -16.3, "mean_absolute_difference_as_percent_of_the_mean_size": 59.5, "mean_absolute_difference_in_changes_between_members_as_percent_of_their_mean_size": 16.4}, "PBEsol against r²SCAN+rVV10": {"on_each_member's_sign": {"agree": 6, "disagree": 0}, "on_each_pair's_order": {"agree": 14, "disagree": 0, "too_close_to_tell": 1}, "mean_difference": -17.6, "mean_absolute_difference_as_percent_of_the_mean_size": 64.1, "mean_absolute_difference_in_changes_between_members_as_percent_of_their_mean_size": 12.1}, "LDA against r²SCAN+rVV10": {"on_each_member's_sign": {"agree": 6, "disagree": 0}, "on_each_pair's_order": {"agree": 14, "disagree": 0, "too_close_to_tell": 1}, "mean_difference": -3.9, "mean_absolute_difference_as_percent_of_the_mean_size": 14.2, "mean_absolute_difference_in_changes_between_members_as_percent_of_their_mean_size": 5.1}, "HSE06 against r²SCAN+rVV10": {"on_each_member's_sign": {"agree": 6, "disagree": 0}, "on_each_pair's_order": {"agree": 12, "disagree": 0, "too_close_to_tell": 3}, "mean_difference": -29.0, "mean_absolute_difference_as_percent_of_the_mean_size": 106.0, "mean_absolute_difference_in_changes_between_members_as_percent_of_their_mean_size": 37.9}}}, {"quantity": "the tetragonal (P4₂/nmc) phase's energy over the polar phase's, in meV per formula unit", "methods_and_checks": ["DFT, from structures that the learned potential PET-MAD proposed. Each semilocal functional has its own relaxations, and any other method is a single point on those of r²SCAN+rVV10. The nearest checks against measurements follow, for r²SCAN+rVV10. The tetragonal phase's energy over the monoclinic's at 0 K, against the heats of that change in hot HfO2 and ZrO2: 28% too high on 2 values (mark 30%); the change is 98% off. This missed our marks. Whether the dopants with which one lab found a high remanent polarisation (Y, La, Sr, Ba, Nd, Sm and Er) favour polar over monoclinic HfO2, at 6.25%, more than those with a low one (Al, Ga, In, Mg, Co and Ni): 42 of 42 pairs go the right way. This met our marks. The order within either group wasn't tested. Which way HfO2's phases move with more Y, Sr, Ba, Mg or Ce, against experiment: 5 of 6 go the right way. This met our marks. The wrong one is Mg's."], "members": [{"member": "Al", "note": "A cell that was begun as the Pbcn phase ended nearest to the tetragonal one, 2.4 meV per formula unit lower in r²SCAN+rVV10, and isn't counted.", "r²SCAN+rVV10": 5.1, "r²SCAN": 7.9, "PBEsol": 6.9, "LDA": -5.1, "HSE06": 9.7}, {"member": "Y", "r²SCAN+rVV10": 9.1, "r²SCAN": 15.2, "PBEsol": 8.4, "LDA": -9.7, "HSE06": 13.7}, {"member": "La", "note": "Its own record lists a doubt. Of the Hf and Zr that could have eight bonds in the tetragonal cell, fewer keep them in r²SCAN (50%) than in r²SCAN+rVV10 (84%). So that cell has distorted there, and part of the difference between the functionals is one of structure.", "r²SCAN+rVV10": 10.9, "PBEsol": 8.8, "LDA": -3.8, "HSE06": 11.7}, {"member": "Gd", "r²SCAN+rVV10": 7.6, "r²SCAN": 12.1, "PBEsol": 6.4, "LDA": -10.3, "HSE06": 10.7}, {"member": "Ga", "r²SCAN+rVV10": 2.4, "r²SCAN": 6.3, "PBEsol": 3.2, "LDA": -10.7, "HSE06": 7.7}, {"member": "Sc", "r²SCAN+rVV10": 19.5, "r²SCAN": 25.1, "PBEsol": 19.0, "LDA": 1.8, "HSE06": 25.0}]}, {"quantity": "the polar phase's gap, in eV", "methods_and_checks": ["DFT, from structures that the learned potential PET-MAD proposed. Each semilocal functional has its own relaxations, and any other method is a single point on those of r²SCAN+rVV10. The gap counts a defect's level. The nearest checks against measurements follow. The HSE06 gap, against a film of Hf0.5Zr0.5O2: 6% too high on 1 value (mark 10%). This met our marks."], "members": [{"member": "Al", "r²SCAN+rVV10": 4.05, "r²SCAN": 4.07, "PBEsol": 3.59, "LDA": 3.61, "HSE06": 5.17}, {"member": "Y", "r²SCAN+rVV10": 3.8, "r²SCAN": 3.87, "PBEsol": 3.4, "LDA": 3.37, "HSE06": 4.91}, {"member": "La", "r²SCAN+rVV10": 3.94, "r²SCAN": 3.97, "PBEsol": 3.47, "LDA": 3.45, "HSE06": 5.0}, {"member": "Gd", "r²SCAN+rVV10": 3.78, "r²SCAN": 3.85, "PBEsol": 3.38, "LDA": 3.35, "HSE06": 4.88}, {"member": "Ga", "r²SCAN+rVV10": 4.02, "r²SCAN": 4.04, "PBEsol": 3.57, "LDA": 3.59, "HSE06": 5.14}, {"member": "Sc", "r²SCAN+rVV10": 3.87, "r²SCAN": 3.94, "PBEsol": 3.47, "LDA": 3.43, "HSE06": 5.01}], "agreement": {"margin": 0.03, "all methods": {"on_each_member's_sign": {"agree": 6, "disagree": 0}, "on_each_pair's_order": {"agree": 12, "disagree": 0, "too_close_to_tell": 3}}, "r²SCAN against r²SCAN+rVV10": {"on_each_member's_sign": {"agree": 6, "disagree": 0}, "on_each_pair's_order": {"agree": 12, "disagree": 0, "too_close_to_tell": 3}, "mean_difference": 0.0467, "mean_absolute_difference_as_percent_of_the_mean_size": 1.2, "mean_absolute_difference_in_changes_between_members_as_percent_of_their_mean_size": 21.2}, "PBEsol against r²SCAN+rVV10": {"on_each_member's_sign": {"agree": 6, "disagree": 0}, "on_each_pair's_order": {"agree": 12, "disagree": 0, "too_close_to_tell": 3}, "mean_difference": -0.43, "mean_absolute_difference_as_percent_of_the_mean_size": 11.0, "mean_absolute_difference_in_changes_between_members_as_percent_of_their_mean_size": 27.9}, "LDA against r²SCAN+rVV10": {"on_each_member's_sign": {"agree": 6, "disagree": 0}, "on_each_pair's_order": {"agree": 12, "disagree": 0, "too_close_to_tell": 3}, "mean_difference": -0.443, "mean_absolute_difference_as_percent_of_the_mean_size": 11.3, "mean_absolute_difference_in_changes_between_members_as_percent_of_their_mean_size": 16.3}, "HSE06 against r²SCAN+rVV10": {"on_each_member's_sign": {"agree": 6, "disagree": 0}, "on_each_pair's_order": {"agree": 12, "disagree": 0, "too_close_to_tell": 3}, "mean_difference": 1.11, "mean_absolute_difference_as_percent_of_the_mean_size": 28.3, "mean_absolute_difference_in_changes_between_members_as_percent_of_their_mean_size": 22.6}}}, {"quantity": "the barrier to uniform reversal by the tetragonal structure, in meV per formula unit", "methods_and_checks": ["DFT, from structures that the learned potential PET-MAD proposed. Each semilocal functional has its own relaxations, and any other method is a single point on those of r²SCAN+rVV10. A barrier is its top over the starting state, so it leaves out the larger climb from any lower structure on the way. Barriers have no measured values. The nearest checks against measurements follow, for r²SCAN+rVV10. The steepest slope of a uniform reversal's energy against its polarisation, on the route where it's least, against the coercive fields along c of (111) HfO2 films with Ce, Y or Zr: 7.7 times as large on 5 values (mark 50%). This missed our marks. Films switch by nuclei and moving walls."], "members": [{"member": "Al", "note": "Its own record lists a doubt. In r²SCAN, the reversed state of the route by the tetragonal structure relaxed to a structure nearer to the tetragonal phase. In LDA, the reversed state of the route by the tetragonal structure relaxed to a structure nearer to the tetragonal phase.", "r²SCAN+rVV10": 38.6, "PBEsol": 37.9, "HSE06": 35.0}, {"member": "Y", "r²SCAN+rVV10": 36.4, "r²SCAN": 36.6, "PBEsol": 34.9, "LDA": 31.1, "HSE06": 35.2}, {"member": "La", "r²SCAN+rVV10": 54.0, "r²SCAN": 51.7, "PBEsol": 48.6, "LDA": 45.6, "HSE06": 49.2}, {"member": "Gd", "r²SCAN+rVV10": 39.5, "r²SCAN": 39.4, "PBEsol": 37.2, "LDA": 33.4, "HSE06": 37.9}, {"member": "Ga", "note": "No value, as the reversed state relaxed to a structure nearer to the tetragonal phase."}, {"member": "Sc", "r²SCAN+rVV10": 35.2, "r²SCAN": 35.5, "PBEsol": 34.3, "LDA": 30.1, "HSE06": 34.9}], "agreement": {"margin": 2.0, "all methods": {"on_each_member's_sign": {"agree": 5, "disagree": 0}, "on_each_pair's_order": {"agree": 6, "disagree": 0, "too_close_to_tell": 4}}, "PBEsol against r²SCAN+rVV10": {"on_each_member's_sign": {"agree": 5, "disagree": 0}, "on_each_pair's_order": {"agree": 8, "disagree": 0, "too_close_to_tell": 2}, "mean_difference": -2.16, "mean_absolute_difference_as_percent_of_the_mean_size": 5.3, "mean_absolute_difference_in_changes_between_members_as_percent_of_their_mean_size": 26.5}, "HSE06 against r²SCAN+rVV10": {"on_each_member's_sign": {"agree": 5, "disagree": 0}, "on_each_pair's_order": {"agree": 6, "disagree": 0, "too_close_to_tell": 4}, "mean_difference": -2.3, "mean_absolute_difference_as_percent_of_the_mean_size": 5.6, "mean_absolute_difference_in_changes_between_members_as_percent_of_their_mean_size": 28.0}, "r²SCAN against r²SCAN+rVV10": {"on_each_member's_sign": {"agree": 4, "disagree": 0}, "on_each_pair's_order": {"agree": 5, "disagree": 0, "too_close_to_tell": 1}, "mean_difference": -0.475, "mean_absolute_difference_as_percent_of_the_mean_size": 1.8, "mean_absolute_difference_in_changes_between_members_as_percent_of_their_mean_size": 13.6}, "LDA against r²SCAN+rVV10": {"on_each_member's_sign": {"agree": 4, "disagree": 0}, "on_each_pair's_order": {"agree": 5, "disagree": 0, "too_close_to_tell": 1}, "mean_difference": -6.22, "mean_absolute_difference_as_percent_of_the_mean_size": 15.1, "mean_absolute_difference_in_changes_between_members_as_percent_of_their_mean_size": 18.0}}}, {"quantity": "the barrier to uniform reversal across the cation planes, in meV per formula unit", "methods_and_checks": ["DFT, from structures that the learned potential PET-MAD proposed. Each semilocal functional has its own relaxations, and any other method is a single point on those of r²SCAN+rVV10. A barrier is its top over the starting state, so it leaves out the larger climb from any lower structure on the way. Barriers have no measured values. The nearest checks against measurements follow, for r²SCAN+rVV10. The steepest slope of a uniform reversal's energy against its polarisation, on the route where it's least, against the coercive fields along c of (111) HfO2 films with Ce, Y or Zr: 7.7 times as large on 5 values (mark 50%). This missed our marks. Films switch by nuclei and moving walls."], "members": [{"member": "Al", "r²SCAN+rVV10": 133.0, "r²SCAN": 146.3, "PBEsol": 132.6, "LDA": 128.3, "HSE06": 163.8}, {"member": "Y", "r²SCAN+rVV10": 139.0, "r²SCAN": 150.2, "PBEsol": 141.5, "LDA": 139.5, "HSE06": 169.3}, {"member": "La", "r²SCAN+rVV10": 128.8, "r²SCAN": 139.4, "PBEsol": 130.8, "LDA": 128.5, "HSE06": 157.1}, {"member": "Gd", "r²SCAN+rVV10": 135.0, "r²SCAN": 146.2, "PBEsol": 137.6, "LDA": 135.6, "HSE06": 164.8}, {"member": "Ga", "r²SCAN+rVV10": 130.4, "r²SCAN": 143.7, "PBEsol": 132.0, "LDA": 127.9, "HSE06": 162.4}, {"member": "Sc", "r²SCAN+rVV10": 139.8, "r²SCAN": 150.2, "PBEsol": 141.5, "LDA": 139.9, "HSE06": 168.8}], "agreement": {"margin": 2.0, "all methods": {"on_each_member's_sign": {"agree": 6, "disagree": 0}, "on_each_pair's_order": {"agree": 10, "disagree": 0, "too_close_to_tell": 5}}, "r²SCAN against r²SCAN+rVV10": {"on_each_member's_sign": {"agree": 6, "disagree": 0}, "on_each_pair's_order": {"agree": 12, "disagree": 0, "too_close_to_tell": 3}, "mean_difference": 11.7, "mean_absolute_difference_as_percent_of_the_mean_size": 8.7, "mean_absolute_difference_in_changes_between_members_as_percent_of_their_mean_size": 27.3}, "PBEsol against r²SCAN+rVV10": {"on_each_member's_sign": {"agree": 6, "disagree": 0}, "on_each_pair's_order": {"agree": 10, "disagree": 0, "too_close_to_tell": 5}, "mean_difference": 1.67, "mean_absolute_difference_as_percent_of_the_mean_size": 1.3, "mean_absolute_difference_in_changes_between_members_as_percent_of_their_mean_size": 21.7}, "LDA against r²SCAN+rVV10": {"on_each_member's_sign": {"agree": 6, "disagree": 0}, "on_each_pair's_order": {"agree": 10, "disagree": 0, "too_close_to_tell": 5}, "mean_difference": -1.05, "mean_absolute_difference_as_percent_of_the_mean_size": 1.1, "mean_absolute_difference_in_changes_between_members_as_percent_of_their_mean_size": 43.4}, "HSE06 against r²SCAN+rVV10": {"on_each_member's_sign": {"agree": 6, "disagree": 0}, "on_each_pair's_order": {"agree": 11, "disagree": 0, "too_close_to_tell": 4}, "mean_difference": 30.0, "mean_absolute_difference_as_percent_of_the_mean_size": 22.4, "mean_absolute_difference_in_changes_between_members_as_percent_of_their_mean_size": 29.5}}}, {"quantity": "the barrier on the lowest free path found, in meV per formula unit", "methods_and_checks": ["DFT, from structures that the learned potential PET-MAD proposed. Each semilocal functional has its own relaxations, and any other method is a single point on those of r²SCAN+rVV10. A barrier is its top over the starting state, so it leaves out the larger climb from any lower structure on the way. On a free path the rows of atoms needn't reverse in step, so its barrier depends on the cell's size. The main method is r²SCAN+rVV10. The other methods have only the saddle that is highest in the main one. Barriers have no measured values. The nearest checks against measurements follow, for r²SCAN+rVV10. The steepest slope of a uniform reversal's energy against its polarisation, on the route where it's least, against the coercive fields along c of (111) HfO2 films with Ce, Y or Zr: 7.7 times as large on 5 values (mark 50%). This missed our marks. Films switch by nuclei and moving walls."], "members": [{"member": "Al", "r²SCAN+rVV10": 27.6, "r²SCAN": 25.7, "PBEsol": 27.7, "LDA": 29.6, "HSE06": 25.1}, {"member": "Y", "r²SCAN+rVV10": 31.7, "r²SCAN": 31.8, "PBEsol": 30.3, "LDA": 26.4, "HSE06": 30.8}, {"member": "La", "r²SCAN+rVV10": 34.2, "r²SCAN": 32.7, "PBEsol": 31.4, "LDA": 28.7, "HSE06": 31.1}, {"member": "Gd", "r²SCAN+rVV10": 33.1, "r²SCAN": 32.4, "PBEsol": 31.9, "LDA": 28.7, "HSE06": 31.5}, {"member": "Ga", "note": "Not every route had a reversed state to search towards.", "r²SCAN+rVV10": 27.3, "r²SCAN": 25.1, "PBEsol": 26.8, "LDA": 29.1, "HSE06": 23.8}, {"member": "Sc", "note": "Its rows are in step at its top.", "r²SCAN+rVV10": 32.6, "r²SCAN": 33.4, "PBEsol": 31.8, "LDA": 27.1, "HSE06": 32.6}], "agreement": {"margin": 2.0, "all methods": {"on_each_member's_sign": {"agree": 6, "disagree": 0}, "on_each_pair's_order": {"agree": 0, "disagree": 3, "too_close_to_tell": 12}}, "r²SCAN against r²SCAN+rVV10": {"on_each_member's_sign": {"agree": 6, "disagree": 0}, "on_each_pair's_order": {"agree": 8, "disagree": 0, "too_close_to_tell": 7}, "mean_difference": -0.9, "mean_absolute_difference_as_percent_of_the_mean_size": 3.9, "mean_absolute_difference_in_changes_between_members_as_percent_of_their_mean_size": 42.0}, "PBEsol against r²SCAN+rVV10": {"on_each_member's_sign": {"agree": 6, "disagree": 0}, "on_each_pair's_order": {"agree": 8, "disagree": 0, "too_close_to_tell": 7}, "mean_difference": -1.1, "mean_absolute_difference_as_percent_of_the_mean_size": 3.6, "mean_absolute_difference_in_changes_between_members_as_percent_of_their_mean_size": 33.9}, "LDA against r²SCAN+rVV10": {"on_each_member's_sign": {"agree": 6, "disagree": 0}, "on_each_pair's_order": {"agree": 1, "disagree": 3, "too_close_to_tell": 11}, "mean_difference": -2.82, "mean_absolute_difference_as_percent_of_the_mean_size": 13.1, "mean_absolute_difference_in_changes_between_members_as_percent_of_their_mean_size": 116.2}, "HSE06 against r²SCAN+rVV10": {"on_each_member's_sign": {"agree": 6, "disagree": 0}, "on_each_pair's_order": {"agree": 8, "disagree": 0, "too_close_to_tell": 7}, "mean_difference": -1.93, "mean_absolute_difference_as_percent_of_the_mean_size": 6.2, "mean_absolute_difference_in_changes_between_members_as_percent_of_their_mean_size": 48.2}}}, {"quantity": "the polarisation that reverses by the tetragonal structure, in μC/cm²", "methods_and_checks": ["DFT, from structures that the learned potential PET-MAD proposed. Each semilocal functional has its own relaxations, and any other method is a single point on those of r²SCAN+rVV10. The nearest checks against measurements follow, for r²SCAN+rVV10. The polarisation by the tetragonal route, against spontaneous ones inferred from Y-doped HfO2 films: 12% off on 3 values (mark 20%). This met our marks. That polarisation, against √3 times the remanent one of (111) HfO2 films with Ce, Y or Zr: 2.1 times as large on 5 values (mark 20%); the changes are 46% off; 2 of 2 go the right way. This missed our marks. A remanent value counts only the part of a film that is polar and switches."], "members": [{"member": "Al", "note": "Its own record lists a doubt. In r²SCAN, the reversed state of the route by the tetragonal structure relaxed to a structure nearer to the tetragonal phase. In LDA, the reversed state of the route by the tetragonal structure relaxed to a structure nearer to the tetragonal phase.", "r²SCAN+rVV10": 39.3, "PBEsol": 42.7}, {"member": "Y", "r²SCAN+rVV10": 48.4, "r²SCAN": 46.7, "PBEsol": 49.1, "LDA": 50.8}, {"member": "La", "r²SCAN+rVV10": 46.8, "r²SCAN": 45.1, "PBEsol": 47.3, "LDA": 48.4}, {"member": "Gd", "r²SCAN+rVV10": 48.3, "r²SCAN": 46.5, "PBEsol": 48.9, "LDA": 50.6}, {"member": "Ga", "note": "No value, as the reversed state relaxed to a structure nearer to the tetragonal phase."}, {"member": "Sc", "r²SCAN+rVV10": 49.7, "r²SCAN": 48.0, "PBEsol": 50.4, "LDA": 52.2}], "agreement": {"margin": 0.3, "all methods": {"on_each_member's_sign": {"agree": 5, "disagree": 0}, "on_each_pair's_order": {"agree": 9, "disagree": 0, "too_close_to_tell": 1}}, "PBEsol against r²SCAN+rVV10": {"on_each_member's_sign": {"agree": 5, "disagree": 0}, "on_each_pair's_order": {"agree": 9, "disagree": 0, "too_close_to_tell": 1}, "mean_difference": 1.18, "mean_absolute_difference_as_percent_of_the_mean_size": 2.5, "mean_absolute_difference_in_changes_between_members_as_percent_of_their_mean_size": 26.3}, "r²SCAN against r²SCAN+rVV10": {"on_each_member's_sign": {"agree": 4, "disagree": 0}, "on_each_pair's_order": {"agree": 5, "disagree": 0, "too_close_to_tell": 1}, "mean_difference": -1.72, "mean_absolute_difference_as_percent_of_the_mean_size": 3.6, "mean_absolute_difference_in_changes_between_members_as_percent_of_their_mean_size": 3.4}, "LDA against r²SCAN+rVV10": {"on_each_member's_sign": {"agree": 4, "disagree": 0}, "on_each_pair's_order": {"agree": 5, "disagree": 0, "too_close_to_tell": 1}, "mean_difference": 2.2, "mean_absolute_difference_as_percent_of_the_mean_size": 4.6, "mean_absolute_difference_in_changes_between_members_as_percent_of_their_mean_size": 31.8}}}, {"quantity": "the polarisation that reverses across the cation planes, in μC/cm²", "methods_and_checks": ["DFT, from structures that the learned potential PET-MAD proposed. Each semilocal functional has its own relaxations, and any other method is a single point on those of r²SCAN+rVV10. The nearest checks against measurements follow, for r²SCAN+rVV10. The polarisation by the tetragonal route, against spontaneous ones inferred from Y-doped HfO2 films: 12% off on 3 values (mark 20%). This met our marks. That polarisation, against √3 times the remanent one of (111) HfO2 films with Ce, Y or Zr: 2.1 times as large on 5 values (mark 20%); the changes are 46% off; 2 of 2 go the right way. This missed our marks. A remanent value counts only the part of a film that is polar and switches."], "members": [{"member": "Al", "r²SCAN+rVV10": 73.7, "r²SCAN": 75.1, "PBEsol": 72.1, "LDA": 72.1}, {"member": "Y", "r²SCAN+rVV10": 66.2, "r²SCAN": 67.5, "PBEsol": 66.2, "LDA": 66.3}, {"member": "La", "r²SCAN+rVV10": 65.0, "r²SCAN": 66.4, "PBEsol": 65.4, "LDA": 65.1}, {"member": "Gd", "r²SCAN+rVV10": 65.8, "r²SCAN": 67.2, "PBEsol": 65.9, "LDA": 66.0}, {"member": "Ga", "r²SCAN+rVV10": 71.8, "r²SCAN": 73.2, "PBEsol": 70.8, "LDA": 71.2}, {"member": "Sc", "r²SCAN+rVV10": 66.5, "r²SCAN": 67.6, "PBEsol": 66.3, "LDA": 66.3}], "agreement": {"margin": 0.3, "all methods": {"on_each_member's_sign": {"agree": 6, "disagree": 0}, "on_each_pair's_order": {"agree": 12, "disagree": 0, "too_close_to_tell": 3}}, "r²SCAN against r²SCAN+rVV10": {"on_each_member's_sign": {"agree": 6, "disagree": 0}, "on_each_pair's_order": {"agree": 13, "disagree": 0, "too_close_to_tell": 2}, "mean_difference": 1.33, "mean_absolute_difference_as_percent_of_the_mean_size": 2.0, "mean_absolute_difference_in_changes_between_members_as_percent_of_their_mean_size": 2.9}, "PBEsol against r²SCAN+rVV10": {"on_each_member's_sign": {"agree": 6, "disagree": 0}, "on_each_pair's_order": {"agree": 13, "disagree": 0, "too_close_to_tell": 2}, "mean_difference": -0.383, "mean_absolute_difference_as_percent_of_the_mean_size": 0.8, "mean_absolute_difference_in_changes_between_members_as_percent_of_their_mean_size": 21.8}, "LDA against r²SCAN+rVV10": {"on_each_member's_sign": {"agree": 6, "disagree": 0}, "on_each_pair's_order": {"agree": 12, "disagree": 0, "too_close_to_tell": 3}, "mean_difference": -0.333, "mean_absolute_difference_as_percent_of_the_mean_size": 0.7, "mean_absolute_difference_in_changes_between_members_as_percent_of_their_mean_size": 18.4}}}]}